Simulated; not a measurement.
{"subject": "Diffusion of one Ti adatom on Ti(0001)", "series": ["Adatoms on Ti(0001), in which the adatom changes", "Ti adatoms on metals' close-packed faces, in which the substrate's metal changes", "Metals' own adatoms on metals' close-packed faces, in which the metal changes"], "substrate": "The cell has Ti₆₄ and one adatom, in 11.60 × 11.60 Å at 60°, and is 22.2 Å high. It was cut from the hcp crystal (a = 2.901 Å in PBEsol, and r²SCAN+rVV10's c/a of 1.580), with close-packed rows along x, and its lowest 32 atoms are held. In PBEsol the slab's moments of over 0.3 μB are all parallel. The clean slab was relaxed in each semilocal method, also from one random shake, which found nothing lower by over 0.02 eV. No other reconstruction was tried, whatever the real face does.", "method": {"PBEsol": "Plane-wave PAW in the DFT code, with a cutoff of 420 eV (the middle of a smooth one), 3 × 3 k-points centred on Γ, Gaussian smearing of 0.15 eV extrapolated to zero, and a dipole correction. Spin is collinear, with a free moment. Each site and saddle is converged to 0.03 eV/Å on DFT's own forces, and each saddle's DFT curvature along its path is negative or nearly zero, unless a doubt says otherwise. Forces had an SCF tolerance of 1e-6 eV an atom, which is looser than the default. Each energy had the default, and the program's search for lower electronic states. In a magnetic slab that search keeps the order of the slab's moments.", "r²SCAN+rVV10": "Converged in the same way at its own lattice constant (+0.9%), with a cutoff of 450 eV. Its points began at PBEsol's, and it had no search of its own for other sites or paths.", "RPBE": "Converged in the same way at its own lattice constant (+2.3%), with a cutoff of 420 eV. Its points began at PBEsol's, and it had no search of its own for other sites or paths.", "search": "The learned potential PET-MAD-S v1.6.0, corrected to this case's 21 PBEsol points, proposed the structures. From 6 unlike places it found 1 site and traced 1 path between sites, and 5 exchanges with one surface atom, of which DFT followed the lowest if it came within about 0.6 eV of the hops. Every energy here is DFT's, but which sites a saddle joins, and the stability of each point in other directions, rest on that corrected potential.", "left_out": "The energies have no zero-point or thermal part, and no spin–orbit coupling. The cell is neutral, and the surface has no defects but those named."}, "known_errors": ["Against 87 measured barriers on flat faces, mostly of metals, r²SCAN+rVV10's median error is 26% (0.08 eV), more often too high than too low, which misses our mark of 20%. Between cases that share an adatom or a substrate and differ by over 0.1 eV, it has the right order in 169 of 186 pairs, with a mean error of 47% of the mean difference. The measurements have errors too, and those of different laboratories sometimes differ severalfold. On the 67 that all three have, the median errors are 25% in r²SCAN+rVV10, 26% in PBEsol and 19% in RPBE.", "Against 26 measured adsorption energies of metal atoms, nearly all on metals, r²SCAN+rVV10's median error is 26% (0.53 eV; always guessing the measured median gives 15%), and it binds too strongly in 21. That misses our mark of 10%.", "A harder search from other starts, begun on another potential, was made for 24 random cases of this sort. It changed none of 31 barriers by over 0.03 eV, and 2 more had a value in only one of the searches. Rearranged structures are only met by chance, and it met one over 0.1 eV below the usual search's lowest in 1 of those cases. In one its lowest site was 1.6 eV (20%) higher.", "In 15 random cases on flat metals, two more layers with a finer k-mesh and more vacuum changed barriers by a mean of 0.01 eV (2% of their mean size) and at most 0.03 eV, and adsorption energies by a mean of 0.04 eV (1% or less of their mean size) and at most 0.14 eV. In 1 case the larger cell gave no barrier. In one more the two cells' lowest sites were unlike structures, 2.8 eV apart.", "In 11 random cases on flat metals, a wider cell changed barriers by a mean of 0.01 eV (3% of their mean size) and at most 0.07 eV, and adsorption energies by a mean of 0.04 eV (1% of their mean size) and at most 0.11 eV. In one more the two cells' lowest sites were unlike structures, 1.1 eV apart."], "meanings": "An adsorption energy is from the clean slab and the free atom, and is negative where the atom binds. A barrier for hopping is the highest saddle on the lowest route that was found from the adatom's lowest site to a copy of it, less that site's energy. A structure counts as rearranged, and not as a site, if an atom of the slab has left its place, or if the adatom lies over 2 Å below where it would touch the slab from above (by covalent radii).", "doubts": ["Some of these results are doubtful; see the notes after them."], "energies_eV": {"barrier for hopping, in the easiest direction": {"PBEsol": 0.104, "r²SCAN+rVV10": 0.262, "RPBE": 0.081}, "adsorption energy": {"PBEsol": -5.085, "r²SCAN+rVV10": -4.198, "RPBE": -4.108}}, "agreement_between_methods": ["The barrier for hopping spans 0.181 eV among these 3 methods, or 121% of their mean size.", "The adsorption energy spans 0.977 eV among these 3 methods, or 22% of their mean size.", "They agree on the sign of each energy that more than one of them gives."], "rates_per_second": {"about": "At 25, 100, 250 and 400 °C, for crossing one copy of that saddle from the site that its barrier counts from, by transition-state theory with no tunnelling or recrossing. Every method takes PBEsol's prefactors, which treat the adatom alone, on a held slab, as a quantum harmonic oscillator. The prefactors haven't been checked against measurements, and an error of 0.1 eV in a barrier changes a rate 49-fold at 25 °C and 5.6-fold at 400 °C.", "hopping, in the easiest direction": {"prefactor": "1.2e12, 1.2e12, 1.2e12, 1.2e12 (from vibrations of 1.6, 1.7 and 6.2 THz at the site, and 2.2 and 6.3 THz across the saddle)", "note": "The barrier is under 3 kT from 100 °C in RPBE, and from 250 °C in PBEsol. The motion is then no longer by separate hops, and the rate is only a scale.", "PBEsol": "2.1e10, 4.8e10, 1.2e11, 2.0e11", "r²SCAN+rVV10": "4.5e7, 3.5e8, 3.6e9, 1.3e10", "RPBE": "5.2e10, 9.8e10, 2.0e11, 3.0e11", "fastest_over_slowest": "1.1e3, 2.8e2, 55, 23"}}, "routes_in_PBEsol": {"barrier for hopping, in the easiest direction": "Routes of this height span the whole plane. On the corrected potential one of them has 1 move, of 2.9 Å, and advances by (1.4, 2.5) Å."}, "sites_and_saddles_in_PBEsol": {"lowest site": {"place": "0.4 Å from the site atop an atom", "nearest_neighbours_A": "1 Ti at 2.22", "height_over_the_clean_slab's_outermost_atom_A": 1.8, "most_displaced_atom_of_the_slab": "Ti, by 0.39 Å", "adatom's_Hirshfeld_moment_muB_along_the_top_layer's": 1.16, "change_in_the_work_function_eV": -0.41, "atoms_around_the_adatom_A": "Ti 0.00 0.00 0.00; Ti 0.00 -0.37 -2.19; Ti -1.40 2.06 -1.75; Ti 1.41 2.06 -1.75; Ti -2.77 -0.30 -1.71; Ti 2.78 -0.30 -1.71; Ti -1.39 -2.82 -1.71; Ti 1.40 -2.82 -1.71"}, "saddle of the hop": {"energy_over_the_lowest_site_eV": 0.104, "place": "a bridge", "nearest_neighbours_A": "2 Ti at 2.51, 1 Ti at 2.90", "height_over_the_clean_slab's_outermost_atom_A": 1.85, "most_displaced_atom_of_the_slab": "Ti, by 0.20 Å", "adatom's_Hirshfeld_moment_muB_along_the_top_layer's": 1.06, "change_in_the_work_function_eV": -0.42, "adatom's_rough_share_of_the_motion_along_the_path": 0.79, "atoms_around_the_adatom_A": "Ti 0.00 0.00 0.00; Ti 0.57 -1.32 -2.05; Ti -0.87 1.17 -2.05; Ti 1.94 1.13 -1.83; Ti -2.17 -1.25 -1.77; Ti 3.40 -1.28 -1.74; Ti 0.59 3.59 -1.74"}}, "clean_surface": {"work_function_eV": {"PBEsol": 4.47, "r²SCAN+rVV10": 4.04, "RPBE": 4.0}, "top_layer's_d_band_centre_from_the_Fermi_level_eV": {"PBEsol": {"Ti": 1.05}}, "largest_Hirshfeld_moment_of_an_atom_muB": {"PBEsol": 0.77, "r²SCAN+rVV10": 1.68, "RPBE": 1.19}}, "free_atom": {"moment_muB": {"PBEsol": 4.0, "r²SCAN+rVV10": 4.0, "RPBE": 3.7}, "note": "Each is that method's lowest state, while the real atom has 2 unpaired electrons (by ASE's table)."}, "notes_on_the_results": {"doubts": ["For the lowest site, saddle of the hop and clean slab, the program warned in PBEsol that it couldn't confirm the electronic state as the lowest."]}, "run_times": ["r²SCAN+rVV10 relaxation of a bulk metal in the DFT code (2 atoms): 12 s on 8 vCPUs (AMD EPYC).", "r²SCAN+rVV10 relaxation of a clean slab (64 atoms): 1,138 s on 16 vCPUs (AMD EPYC).", "PBEsol relaxation of a bulk metal in the DFT code (2 atoms): 9 s on 8 vCPUs (AMD EPYC).", "PBEsol relaxation of a clean slab, 2 runs (64 atoms): 132 to 874 s each on 16 vCPUs (AMD EPYC).", "search for sites and paths on the learned potential PET-MAD-S v1.6.0 (65 atoms): 318 s on 8 vCPUs (AMD EPYC).", "PBEsol single points that steer the search in the DFT code, 3 runs (65 atoms): 172 to 395 s each on 16 vCPUs (AMD EPYC).", "search for sites and paths on the learned potential PET-MAD-S v1.6.0, corrected to the DFT points so far, 5 runs (65 atoms): 74 to 300 s each on 8 vCPUs (AMD EPYC, Intel Xeon).", "PBEsol points that settle a minimum, and its search for lower states, in the DFT code (65 atoms): 1,123 s on 16 vCPUs (AMD EPYC).", "PBEsol points that settle a saddle, and its search for lower states, in the DFT code, 3 runs (65 atoms): 389 to 1,469 s each on 16 vCPUs (AMD EPYC).", "PBEsol single point of a clean slab, with the search for lower states, in the DFT code (64 atoms): 888 s on 16 vCPUs (AMD EPYC).", "PBEsol states of a free atom in the DFT code (1 atoms): 24 s on 8 vCPUs (AMD EPYC).", "PBEsol single points for the adatom's vibrations in the DFT code, 2 runs (65 atoms): 256 to 257 s each on 16 vCPUs (AMD EPYC).", "r²SCAN+rVV10 single point of a clean slab, with the search for lower states, in the DFT code (64 atoms): 332 s on 16 vCPUs (AMD EPYC).", "r²SCAN+rVV10 states of a free atom in the DFT code (1 atoms): 146 s on 8 vCPUs (AMD EPYC).", "r²SCAN+rVV10 points that settle a minimum, and its search for lower states, in the DFT code (65 atoms): 1,523 s on 16 vCPUs (AMD EPYC).", "r²SCAN+rVV10 points that settle a saddle, and its search for lower states, in the DFT code (65 atoms): 989 s on 16 vCPUs (AMD EPYC).", "RPBE relaxation of a bulk metal in the DFT code (2 atoms): 9 s on 8 vCPUs (AMD EPYC).", "RPBE relaxation of a clean slab, 2 runs (64 atoms): 93 to 278 s each on 16 vCPUs (AMD EPYC).", "RPBE single point of a clean slab, with the search for lower states, in the DFT code (64 atoms): 273 s on 16 vCPUs (AMD EPYC).", "RPBE states of a free atom in the DFT code (1 atoms): 65 s on 8 vCPUs (AMD EPYC).", "RPBE points that settle a minimum, and its search for lower states, in the DFT code (65 atoms): 400 s on 16 vCPUs (AMD EPYC).", "RPBE points that settle a saddle, and its search for lower states, in the DFT code (65 atoms): 449 s on 16 vCPUs (AMD EPYC)."]}